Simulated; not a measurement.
{"formula": "Ca2MgIrO6", "space_group": "C2/m", "property": "orbital make-up of the electronic states", "method": {"name": "r²SCAN, with Löwdin's projections of the states", "program": "our DFT code", "known_error": "In our tests on 61 crystals, our DFT code and VASP agreed within 0.05 eV on a centre and 1 point on a share nine times in ten, but another choice of orbitals often changes a share by 10 to 60% of itself, and typically moves a centre by 0.1 eV, or by 0.3 for an early metal's d and 0.7 for a metal's p."}, "notes": ["Our DFT code projects the states on free atoms' orbitals, made orthogonal by Löwdin's method, and our own script averages over energy, so counts and shares are approximate.", "A shell's centre is the mean energy of the middle 80% of its filled states, over all its element's atoms, and its marks are the means around their 10% and 90% points. Its count includes its share of the bonds, so a formally empty shell has one too.", "What a shell has below the lowest energy that is counted, as in the 2s bands of N, O and F, is left out, so its count can be short.", "Energies are from the valence-band top, and states are counted down to −12 eV. A shell may have gaps between its marks, so its centre is a mean and needn't be a level. Weight in a distant band can pull a mark far out, and the centre too.", "The shares of the highest filled and the lowest empty state are means over any states that are degenerate with them. Those within 0.3 eV can differ, since a flatter band nearby can outweigh that state.", "The rest of the states lies in shells that aren't named, such as most elements' outer s, or in no orbital, as between the atoms. Most metals' empty p shells aren't projected on, so their neighbours' counts and shares take in part of that weight.", "The empty d shell of Ca is projected on for the shares, and not for the counts.", "The d shell of Ca is wide enough to take in part of the neighbours' states, so its weight in the filled states can be too high.", "These states are calculated without spin–orbit coupling, which would split Ir 5d.", "The remaining notes are on the crystal's structure and ground state.", "The magnetic orders were compared without spin–orbit coupling, which is strong on Ir, and can change which is lowest.", "r²SCAN can choose the wrong magnetic order, or give one to a crystal that really has none."], "caution": "The crystal's structure or ground state is in some doubt; see the notes after the results.", "values": {"filled_shells": {"Ir 5d": {"electrons_per_atom": 6.0, "centre_eV": -5.35, "lower_mark_eV": -6.8, "upper_mark_eV": -0.5}, "O 2p": {"electrons_per_atom": 5.1, "centre_eV": -3.02, "lower_mark_eV": -6.2, "upper_mark_eV": -1.1}}, "shares_within_0.3_eV_of_the_valence_band_top_percent": {"O 2p": 62, "Ir 5d": 33, "Ca 3d": 3, "the rest": 2}, "shares_within_0.3_eV_of_the_conduction_band_bottom_percent": {"Ir 5d": 52, "O 2p": 41, "Ca 3d": 3, "the rest": 4}, "shares_of_the_highest_filled_state_percent": {"O 2p": 62, "Ir 5d": 33, "Ca 3d": 3, "the rest": 2}, "shares_of_the_lowest_empty_state_percent": {"Ir 5d": 56, "O 2p": 36, "Ca 3d": 4, "the rest": 4}}, "structure": {"cell": {"a": 9.408, "b": 5.45, "c": 5.49, "beta": 125.09}, "sites": [["Ca", "4i", 0.2491, 0, 0.7332], ["Mg", "2a", 0, 0, 0], ["Ir", "2d", 0, 0.5, 0.5], ["O", "4i", 0.2602, 0, 0.1656], ["O", "8j", 0.0523, 0.2546, 0.3112]], "relaxed_in": "r²SCAN", "starting_structure": "a calculated one from the Alexandria database"}, "ground_state": {"method": "r²SCAN", "program": "our DFT code", "energy_above_hull_meV_per_atom": 20, "magnetic_order": "antiferromagnetic"}, "notes_on_the_results": {"notes": ["The remaining notes are on the crystal's structure and ground state.", "The crystal's relaxation began in space group R-3 with 10 atoms in the primitive cell, and didn't keep that symmetry.", "The crystal lies 20 meV per atom above another structure of this formula, one from Alexandria in space group P2_1/c.", "Without a U, the gap in r²SCAN of a compound with moments on an open d shell can be several times too narrow."]}, "run_times": {"this_property": ["Our DFT code, r²SCAN single point with density of states, 2 runs (20 atoms, 144 k-points, 700-point k-mesh for the density of states, spin-polarised): 1.9 min each on 16 vCPUs (AMD EPYC).", "Of these, the runs added for the analysis of the shells (methods run: r²SCAN) used 30 vCPU-minutes.", "Of these, the runs added for the analysis of the band edges (methods run: r²SCAN) used 30 vCPU-minutes.", "A calculation may also rest on runs that weren't added for it."]}}